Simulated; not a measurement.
{"formula": "CoGaRhO4", "space_group": "P4_122", "property": "electric field gradients and quadrupole couplings", "method": {"name": "r²SCAN+U (U = 2.3 eV on Co)", "program": "dft", "known_error": "In our tests on 74 crystals, none a known magnet or with a U, 83 quadrupole couplings lay typically 10% from the measured ones, but small ones can be far off, and in four salts with nearly degenerate d orbitals Fe's Mössbauer splittings were mostly 1.6 to 3 times too large."}, "notes": ["The gradients are for atoms at rest. Vzz is the tensor's principal value of largest size. A coupling is the size of eQVzz/h, for the isotope's tabulated quadrupole moment Q (Stone, IAEA, INDC(NDS)-0833, 2021). A site's number counts its element's sites in the structure's order.", "The gradients are those of the magnetic state, whose order, uneven filling of the orbitals or slight distortion can give a site a gradient or an asymmetry that the structure's symmetry forbids. Where it makes a site's atoms differ, the largest is given. An NQR line leaves out the hyperfine field of that order, which would split it.", "The remaining notes are on the crystal's structure and ground state.", "In our tests on oxides, the gap in r²SCAN with a U missed measured ones by 0.5 eV on average, and was about as often too wide as too narrow.", "r²SCAN+U can choose the wrong magnetic order, or give one to a crystal that really has none."], "caution": "The crystal's structure or ground state is in some doubt; see the notes after the results.", "structure": {"cell": {"a": 5.971, "c": 8.431}, "sites": [["Co", "4c", 0.2536, 0.2536, 0.375], ["Ga", "4a", 0, 0.2431, 0], ["Rh", "4b", 0.5, 0.2429, 0], ["O", "8d", 0.0161, 0.2428, 0.7636], ["O", "8d", 0.2432, 0.4702, 0.9917]], "relaxed_in": "r²SCAN+U (U = 2.3 eV on Co)", "starting_structure": "a calculated one from the Open Quantum Materials Database"}, "values": {"sites": {"Co": {"Vzz_1e21_V_per_m2": 0.168, "asymmetry": 0.49, "isotope": "59Co", "quadrupole_coupling_size_MHz": 1.7, "highest_NQR_line_MHz": 0.356}, "Ga": {"Vzz_1e21_V_per_m2": -1.56, "asymmetry": 0.32, "Vzz_axis": "at 50° to its shortest bond (to O)", "isotope": "69Ga", "quadrupole_coupling_size_MHz": 6.44, "highest_NQR_line_MHz": 3.27}, "Rh": {"Vzz_1e21_V_per_m2": -0.89, "asymmetry": 0.26}, "O1": {"Vzz_1e21_V_per_m2": 3.0, "asymmetry": 0.53, "isotope": "17O", "quadrupole_coupling_size_MHz": 1.86, "highest_NQR_line_MHz": 0.531}, "O2": {"Vzz_1e21_V_per_m2": -2.92, "asymmetry": 0.18, "isotope": "17O", "quadrupole_coupling_size_MHz": 1.81, "highest_NQR_line_MHz": 0.539}}}, "ground_state": {"method": "r²SCAN+U", "program": "dft", "energy_above_hull_meV_per_atom": 0, "magnetic_order": "antiferromagnetic"}, "notes_on_the_results": {"notes": ["By Löwdin's projections, Ga's p orbital along the axis of Vzz holds 0.45 electrons, and the two across it 0.44 each on average. These counts move charge from anions to cations, so they compare only between sites with like neighbours, and to about 0.03 electron. In our tests an imbalance of under 0.2 electron followed the gradient poorly.", "The remaining notes are on the crystal's structure and ground state.", "The electrons with a U may settle in several states, and this is the lowest that a search found in this cell."]}, "run_times": {"this_property": ["r²SCAN+U single point with electric field gradients (28 atoms, 150 k-points, spin-polarised): 73 s on 16 vCPUs (AMD EPYC).", "r²SCAN+U single point (28 atoms, 150 k-points, spin-polarised): 95 s on 16 vCPUs (AMD EPYC).", "Together these used 45 vCPU-minutes."]}}